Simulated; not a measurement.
{"formula": "Tl4PbTe3", "space_group": "I4/mcm", "property": "relaxed structure and ground state", "method": {"name": "r²SCAN", "program": "dft", "spin_orbit_shift_from": {"band gap": "r²SCAN+SOC", "formation energy": "r²SCAN+SOC"}, "in_general": "The crystal is relaxed with density functional theory in a plane-wave PAW code, using r²SCAN, a meta-GGA functional, with spin. DFT starts from a learned potential's guess (PET-MAD or PET-OMat) where that lies near the starting structure, and from the starting structure too where the guess goes far. A few collinear magnetic orders are tried wherever a moment survives, and the relaxation keeps the starting symmetry unless such an order lowers it. All this is at 0 K, for perfectly ordered crystals, without zero-point energy, spin–orbit coupling, a Hubbard U or long-range dispersion forces."}, "values": {"volume_Å3_per_atom": 33.39, "density_g_per_cm3": 8.75, "formation_energy_eV_per_atom": -0.406, "cohesive_energy_eV_per_atom": 2.65, "band_gap_eV": 0.45, "least_direct_gap_eV": 0.45, "formation_energy_with_spin_orbit_eV_per_atom": -0.336, "band_gap_with_spin_orbit_eV": 0.08, "magnetic_order": "none"}, "structure": {"cell": {"a": 8.957, "c": 13.32}, "sites": [["Tl", "16l", 0.1461, 0.6461, 0.1592], ["Pb", "4c", 0, 0, 0], ["Te", "4a", 0, 0, 0.25], ["Te", "8h", 0.3341, 0.8341, 0]], "relaxed_in": "r²SCAN", "starting_structure": "a measured one from the Crystallography Open Database", "before_relaxation": {"space_group": "I4/mcm", "cell": {"a": 8.849, "c": 13.059}, "sites": [["Tl", "16l", 0.1476, 0.6476, 0.162], ["Pb", "4c", 0, 0, 0], ["Te", "4a", 0, 0, 0.25], ["Te", "8h", 0.336, 0.836, 0]]}}, "measured": ["Measured at an unlisted temperature: a = 8.849 Å and c = 13.059 Å (Inorganic Materials (USSR) 24, 1265, 1988; COD 1539243). The relaxed volume is 4.5% larger. In the measured cell, the relaxed fractional coordinates put every atom within 0.05 Å of its measured place."], "notes_on_the_results": {"notes": ["Relaxed Tl₄PbTe₃: space group I4/mcm, 16 atoms in the primitive cell, 33.39 Å³ per atom, 8.75 g/cm³", "Neighbours: Tl has 5 Te (1 at 3.19, 2 at 3.51 and 2 at 3.64 Å) and 4 Tl (2 at 3.56, 1 at 3.58 and 1 at 3.70 Å). Pb has 6 Te (2 at 3.33 and 4 at 3.34 Å) [PbTe₆ octahedron]. Te1 has 2 Pb at 3.33 Å and 8 Tl at 3.64 Å. Te2 has 6 Tl (2 at 3.19 and 4 at 3.51 Å) and 2 Pb at 3.34 Å.", "Formation energy: −0.406 eV per atom, from hcp Tl (space group P6_3/mmc), fcc Pb (space group Fm-3m) and trigonal Te (space group P3_121).", "Magnetism: no moments survive from a start with parallel spins.", "Band gap (r²SCAN): 0.45 eV, direct, at Γ.", "Band gap in r²SCAN, with spin–orbit coupling: 0.08 eV, against 0.45 eV without it. With it the gap is direct, or nearly so. The gaps alone don't show whether the coupling has inverted the bands.", "In r²SCAN the coupling raises the formation energy by 0.070 eV per atom, to −0.336."]}, "run_times": {"this_calculation": ["r²SCAN single point, 2 runs (16 atoms): 6 s (3×3×3 k-mesh) and 11 s (16 k-points, spin-polarised) on 4 vCPUs (AMD EPYC).", "r²SCAN relaxation, 2 runs (16 atoms, 75 k-points): 6 s (2 steps) and 17 s (5 steps) on 16 vCPUs (AMD EPYC).", "r²SCAN single point with band energies (16 atoms, 75 k-points, bands at 42 k-points): 14 s on 16 vCPUs (AMD EPYC).", "r²SCAN single point with band energies (16 atoms, 75 k-points, bands at 7 k-points): 13 s on 4 vCPUs (AMD EPYC).", "r²SCAN+SOC single point with band energies, 2 runs (16 atoms, 3×3×3 k-mesh): 35 s (with a search for the band edges over many further k-points) and 46 s (bands at 9 k-points) on 16 vCPUs (AMD EPYC).", "Together these used 33 vCPU-minutes."]}}